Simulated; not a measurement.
{"fragment": "SiH3SiH2", "formula": "Si2H5", "covered_by": "PF3*, 7 in the cell, or 4.4 a nm²", "face": "IrSi(011)", "about": "Part of a network of reactions for the thermal atomic layer deposition of IrSi on itself. The slab was cut from the crystal at rev-vdW-DF2's lattice (a = 5.556, b = 3.295, c = 6.265 Å), and is 7.4 Å thick, with its lowest 50% of atoms held and Si outermost. In rev-vdW-DF2 it had the lowest surface energy, by only 1 to 3%, of 38 endings of 9 low-index faces that aren't polar, each in its smallest cell, at chemical potentials midway between those of the film's equilibria with its two neighbouring solids. In rev-vdW-DF2's tests of this slab with Cl, CO and an adatom, a finer k-mesh than the energies' moved an energy of adsorption by up to 0.03 eV (1.6%), and more held layers by 0.07 eV (4.1%), where the percentages are of those energies' mean size.", "method": "Plane-wave PAW DFT in our DFT code. rev-vdW-DF2 made the structures and vibrations, from starts that learned potentials proposed, and r²SCAN+rVV10, optB88-vdW and RPBE are single points on those structures. optB88-vdW is close kin to rev-vdW-DF2, so their agreement shows little. RPBE has no dispersion, so it binds large fragments too weakly, to the slab and to each other. A star marks what is adsorbed. Energies are electronic, with no zero-point energy unless they say so. PET-MAD ran with D3 dispersion. The slab is Ir48Si48, with its lowest 48 atoms held, in a cell of 1.57 nm² by 25 Å, with a dipole correction. Its k-mesh is 2×2 shifted for structures and 2×2 shifted for energies, which are extrapolated from a Gaussian smearing of 0.2 eV. Each energy had a search for lower electronic states. rev-vdW-DF2's also tested for a magnet, and the other methods have spin only where it found one. In a bond or a structure the slab's atoms are marked (s) and the layer's (l), and z is from the slab's highest atom under the layer alone. Atoms count as bonded within 1.22 times the sum of their covalent radii plus 0.1 Å, and hollows of different stacking aren't told apart. Wavenumbers are with the slab held still, so by the reduced mass the stretch of a bond to one of its atoms is too low, by up to about half where that atom is much the lighter. The layer is held still too, so the stretch of a heavy atom's bond to one of its light atoms can be several times too low. The layer's copies are spectators, and whatever the equation names is added to them. Every structure has that same count, which stay whole on the slab but are arranged anew, and its energy is taken against the layer alone, as its own search arranged it, which needn't be the lowest way. What is added can squeeze the spectators into the rest of a small cell, which can cost more than on a wide face at this coverage. Only a metal atom that is added, bare or in a complex, may bond to spectators, and not if one of its ligands is their like. Any other bond to one counts as another species, and so as another step. Whether such a layer would form, or last at a process's temperature, isn't tested here.", "the_layer_alone_in_rev-vdW-DF2": {"copies_by_their_bonds": {"P to 1 Ir": 7}}, "known_errors": ["Against 9 binding energies of H, O and small molecules on Ru, Rh and Ir, derived from measurements, the mean absolute error was 0.33 eV (29% of the mean size) in rev-vdW-DF2, 0.49 (43%) in r²SCAN+rVV10, 0.33 (29%) in optB88-vdW and 0.29 (25%) in RPBE. In rev-vdW-DF2, all of them were too strong. RPBE's error is mostly that of NH₃ and two alkanes, which it binds too weakly or not at all. In rev-vdW-DF2, 7 differences between them of over 0.2 eV (0.61 on average) were 25% off, and 100% had the right sign. So rev-vdW-DF2 missed our pass mark (0.2 eV and 25%, with differences under 50% off and 85% right in sign). Trends between faces are barely tested. No measured case had a halogen, a precursor or a large ligand, or was on Mo or a compound.", "That check is of clean faces. Among spectators only two values were checked, water's binding among O on Ru and CO's barrier to burning among O on Rh (with 0.44 of a layer, against the measured 0.5), and the mean absolute error was 0.18 eV (20% of the mean size) in rev-vdW-DF2, 0.33 (37%) in r²SCAN+rVV10, 0.18 (21%) in optB88-vdW and 0.27 (30%) in RPBE. These are too few for a pass.", "A lower arrangement may exist. A fragment that is no step's reactant has seldom had such a start.", "Of 161 random states and tops on covered faces, a search twice as long from another seed found one lower by over 0.1 eV for 29 (18%), by 1.12 eV at most, and only a higher one for 25. It found one for 1 of the 2 that had none.", "In 14 random cases with no spin in the narrower cells, VASP's r²SCAN+rVV10 gave the saddles' heights over their two ends within 0.008 eV of this program's on average (1.0% of their mean size), and 0.04 eV at worst."], "search": "The learned potential PET-MAD relaxed 64 starts, and then 32 changes to the lowest. Some were set aside, as a spectator broke up (10 starts); it broke up (2 starts); it bonded to a spectator (1 start). Another learned potential relaxed the lowest again. DFT relaxed 6 of the proposed structures.", "reaction": "2 SiH4(g) → SiH3SiH2* + 1.5 H2(g)", "its_energy_eV": {"covered": {"rev-vdW-DF2": -0.49, "r²SCAN+rVV10": -0.89, "optB88-vdW": -0.35, "RPBE": 1.32, "range": "2.21 eV, 290% of their mean size (0.54 eV without RPBE)", "signs": "differ, but only by RPBE's"}}, "in_rev-vdW-DF2": {"bonded": "Si to 2 Ir and 1 Si; H to 1 Si (×2); Si to 1 Ir and 1 Si", "bonded_on_the_clean_face": "Si to 2 Ir; Si to 1 Ir and 1 Si; H to 1 Si", "bonds_to_the_slab_Å": {"Si1–Ir(s)": [2.31, 2.32], "Si1–Si(s)": [2.62], "H2–Si(s)": [1.68], "Si4–Ir(s)": [2.36], "Si4–Si(s)": [2.56], "H6–Si(s)": [1.73]}, "own_bonds_Å": {"Si1–H2": 1.66, "Si1–H3": 1.49, "Si4–H5": 1.48, "Si4–H6": 1.62, "Si4–H7": 1.47}, "bader_charge_e": 0.88, "bader_charges_e": {"Si1": 1.89, "H2": -0.69, "H3": -0.58, "Si4": 2.2, "H5": -0.63, "H6": -0.7, "H7": -0.6}, "work_function_eV": {"the_layer_alone": 5.32, "with_it": 5.09}, "wavenumbers_cm-1": "198 222 245 308 336 354 384 575 593 600 614 758 784 986 1269 1316 1500 1610 2198 2218 2309", "to_the_nearest_spectators_Å": ["H7–F(l) 2.03", "H6–F(l) 2.23", "Si4–F(l) 3.45"]}, "notes_on_the_results": {"doubts": ["SiH3SiH2*, with the layer, moves an atom of the slab by about 0.85 Å, so it doesn't simply lie on the face as that was cut."]}, "run_times": ["a search for a fragment's layers with the learned potential PET-MAD (144 atoms): 4,819 s on 16 vCPUs (AMD EPYC).", "anneals by molecular dynamics, and relaxations with a learned potential, and not DFT (124 atoms): 102 s on one shared H100.", "relaxations with a learned potential, and not DFT, 2 runs (124 to 131 atoms): 2 s each on one shared H100.", "rev-vdW-DF2 relaxation of a slab in our DFT code, 11 runs (124 to 131 atoms): 103 to 585 s each on 16 vCPUs (AMD EPYC, Intel Xeon).", "rev-vdW-DF2 single point on a slab in our DFT code, with a search for lower electronic states, 4 runs (124 to 131 atoms): 37 to 822 s each on 16 vCPUs (AMD EPYC, Intel Xeon).", "a search for a fragment's poses with the learned potential PET-MAD (103 atoms): 448 s on 16 vCPUs (Intel Xeon).", "a search for a fragment's poses among spectators with the learned potential PET-MAD (131 atoms): 639 s on 16 vCPUs (Intel Xeon).", "r²SCAN+rVV10 single point on a slab in our DFT code, with a search for lower electronic states, 2 runs (124 to 131 atoms): 262 to 512 s each on 16 vCPUs (AMD EPYC, Intel Xeon).", "optB88-vdW single point on a slab in our DFT code, with a search for lower electronic states, 2 runs (124 to 131 atoms): 70 to 102 s each on 16 vCPUs (AMD EPYC, Intel Xeon).", "RPBE single point on a slab in our DFT code, with a search for lower electronic states, 2 runs (124 to 131 atoms): 39 to 53 s each on 16 vCPUs (AMD EPYC).", "rev-vdW-DF2 force constants of an adsorbate by finite differences in our DFT code, 2 runs (131 atoms): 794 to 985 s each on 16 vCPUs (Intel Xeon)."]}